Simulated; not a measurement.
{"stack_from_the_bottom_up": "Al(111) | about 7.5 N atoms per nm² | Al(111)", "subject": "The electrical resistance and the adhesion of a join that holds foreign atoms, such as an etch, a precursor or the air leaves, as at the floor of a via in a chip's wiring.", "series": ["Conductors on both sides of about 7.5 N atoms per nm² (what changes is the conductor)", "About 7.5 foreign atoms per nm² between two crystals of Al(111) (what changes is their element)"], "method": {"structure": "Plane-wave PAW r²SCAN in our DFT code, at 0 K, with a smooth cutoff centred on 510 eV and no spin–orbit coupling. The slab has 95 atoms and 62 Å², with vacuum beyond it and a dipole correction. Its crystals share one plane lattice, at which each bulk was relaxed along the normal. Each lead's outer planes keep that bulk's spacing, and the upper ones move as one block. The rest was relaxed with 12 k-points in the plane and 0.2 eV of Gaussian smearing, without spin.", "search": "The learned potentials PET-MAD-XS and PET-MAD proposed forms, in 855 relaxations and short anneals. Those varied each crystal's translation and twin, the foreign atoms' places, and the number of each lead's atoms at its face (by whole formula units), which come from or go to its bulk. 4 of 4 independent searches ended within 0.01 J/m² of PET-MAD's lowest. r²SCAN relaxed 13 forms, and the lowest that kept both leads' crystals whole is given, whose start PET-MAD had put 0.01 J/m² over its own. The faces, their orientation and the repeat were chosen, and the foreign atoms were kept at the join and from forming a gas's molecules, so their loss wasn't tried.", "resistance": "Landauer transmission at zero bias between two semi-infinite perfect crystals, from plane-wave PAW DFT in our DFT code, in r²SCAN, PBEsol and LAK (the meta-GGA of Lebeda, Aschebrock and Kümmel), all on one structure. The junction's potential comes from a slab of 185 atoms, with about 15 Å or more of each crystal, k-points that span 38 Å or more, a Gaussian smearing of 0.1 eV and no search for lower electronic states. Each crystal's potential comes from a bulk run of its own. The plane waves fade out smoothly around 510 eV in r²SCAN, 480 eV in PBEsol and 570 eV in LAK. The conductance per area, G, is averaged over the electrons' energies at 300 K, with the atoms at rest, and is summed over 100 inequivalent k-points in r²SCAN, on a fixed mesh of 14×14. With G₁ and G₂ the perfect crystals' ballistic conductances, the specific resistance is 1/G − (1/G₁ + 1/G₂)/2, a formula that takes the arriving electrons' directions to be randomised. 1 fΩ m² is 10⁻¹⁵ Ω m².", "adhesion": "The work of separation is the least that was found for a cut at the join, with the foreign atoms free to take any place on either face, so a fast crack may need more. The leads' atoms only relax after each such move, though that can rebuild a face. None comes from or goes to the bulk on parting, so the faces keep any vacancies of the join. The potentials relaxed 705 partings, and r²SCAN their best 6. Those came from two independent searches, whose works agreed within 0.01 J/m². They tried other places for the foreign atoms only in cuts that ran among them or within about a plane of the nearest, though then from any depth, and only relaxed the other cuts. Each half keeps the stack's plane lattice, and was shaken and relaxed by r²SCAN, with no other search for reconstructions. The energies are single points with 28 k-points and 0.15 eV of smearing, extrapolated to none, each with a search for lower electronic states, which tries other magnetic orders in r²SCAN only. PBEsol and RPBE use r²SCAN's structures, scaled evenly to their own mean volume of the two leads."}, "checks_and_errors": {"resistance": "This method missed its lab check. On sharp joins of 27 pairs of elemental metals, the main method differed from the resistances measured in cold, mostly sputtered multilayers by a factor of 1.8 on average, with 16 too high, and several off by over threefold. A magnet counted by a quarter of the sum of its two spins' resistances. Without the 4 pairs that mix most in those samples the mean factor was 1.6. Where two pairs' measurements differ by over 75%, it ordered them rightly 83% of the time. Through a layer of h-BN it was many orders of magnitude under the one measurement, whose transferred sheet may not have been in clean contact. We found no usable measurement for a conducting liner, a residue or a compound's join. As a second code, SIESTA with TBtrans repeated 88 of our smaller junctions in PBEsol, on the same structures and by the same formula. Of those, 53 had a liner or residue, and 81 were drawn at random. It gave no result on 2 more. It hadn't finished 2 more. Our DFT code's whole resistance differed from SIESTA's by a median 1.9%, and by at most 17%.", "adhesion": "Works of adhesion missed our lab check, on 12 similar pairs, nearly all with Cu. Clean cells at 0 K differed from the measurements, most of which were made hot, by 99% of their size on average (10 too high).", "our_tests_of_these_stacks": "In 12 stacks, longer leads with refined k-points moved the resistance by under 4%, but by 9% through graphene. In eight, denser k-points moved the work by under 1%. The structure is far less sure. Nearly tied forms have differed twofold in resistance. In ten such joins a repeat of 1.6 to 2 times the area, with nearly the same amount, changed the resistance by a median 11% and by up to 33%. It changed the work by a median 11% and by up to 43%, except that the weakest join's doubled. Those changes include any misses of the searches. In 12 drawn at random, a search of twice the effort from another seed ended over 0.01 J/m² lower twice and higher twice, by up to 0.09 J/m² (about 4% of a typical work). ", "limits": "A join with foreign atoms is in the lowest form that was found with the conductors' faces free to rearrange, and not as a process would leave it. Leads of one conductor are aligned or twinned, so their clean join has no ordinary grain boundary and little or no resistance, whereas two conductors' has its own. The repeat is too small for wide islands. Semilocal functionals can make an oxide or a halide conduct too well."}, "layers_in_r²SCAN": {"lower Al": {"crystal": "fcc", "surface_cells": 9, "principal_strains_in_the_plane_percent": [0.0, 0.0], "strain_along_the_normal_percent": 0.0}, "N": {"atoms": {"N": 5}, "atoms_per_nm2": 8.0, "range_of_their_heights_A": 0.04}, "upper Al": {"crystal": "fcc", "surface_cells": 9, "principal_strains_in_the_plane_percent": [0.0, 0.0], "strain_along_the_normal_percent": 0.0, "least_angle_between_its_closest_rows_and_those_of_the_crystal_below_deg": 0, "orientation": "the lower lead's"}, "the_conductor's_atoms_at_the_join_beyond_two_perfect_faces": 0}, "resistance": {"by_method": {"r²SCAN": {"specific_resistance_fOhm_m2": 0.885, "conductance_per_fOhm_m2": 0.6255, "perfect_crystal's_ballistic_conductance_per_fOhm_m2": 1.4, "percent_of_channels_reflected": 55.3, "change_in_the_resistance_on_every_other_k_point_percent": -0.4}, "PBEsol": {"specific_resistance_fOhm_m2": 0.822, "conductance_per_fOhm_m2": 0.6667, "perfect_crystal's_ballistic_conductance_per_fOhm_m2": 1.48, "percent_of_channels_reflected": 54.8, "change_in_the_resistance_on_every_other_k_point_percent": -1.2}, "LAK": {"specific_resistance_fOhm_m2": 0.922, "conductance_per_fOhm_m2": 0.6059, "perfect_crystal's_ballistic_conductance_per_fOhm_m2": 1.37, "percent_of_channels_reflected": 55.9, "change_in_the_resistance_on_every_other_k_point_percent": 0.6}}, "range_across_methods_as_percent_of_their_mean": 11.4, "what_it_adds_to_a_via_of_10_by_10_nm_in_r²SCAN_ohm": 8.85}, "adhesion": {"the weakest cut": {"work_of_separation_J_m2": {"r²SCAN": 1.56, "PBEsol": 1.78, "RPBE": 1.22}, "N_atoms_on_each_half": {"lower": 0, "upper": 5}, "outer_layers_of_each_relaxed_half_ending_at_its_face": {"lower": "9 Al / 9 Al", "upper": "9 Al / 9 Al + 5 N (over 1.6 Å)"}, "work_functions_of_the_parted_faces_in_r²SCAN_eV": {"lower half": 4.11, "upper half": 3.97}}}, "other_low_forms": [{"r²SCAN_energy_over_the_given_form_J_m2": 0.008, "r²SCAN_specific_resistance_fOhm_m2": 0.901}, {"upper_lead's_orientation": "turned by 180° about the normal from the given form's", "r²SCAN_energy_over_the_given_form_J_m2": 0.009, "r²SCAN_specific_resistance_fOhm_m2": 0.942}], "with_copper_for_comparison": {"Cu(111) | about 7.5 N atoms per nm² | Cu(111)": {"specific_resistance_fOhm_m2": {"r²SCAN": 1.45, "PBEsol": 1.42, "LAK": 1.49}, "work_of_separation_J_m2": {"r²SCAN": 2.31, "PBEsol": 2.48, "RPBE": 1.54}, "notes": ["On parting, 9 Cu of the leads moved by over 1 Å (up to 2.1), and the work includes whatever that rebuilding gains."]}}, "bonds_and_charges_in_r²SCAN": {"N": {"its_atoms": {"N": {"atoms": 5}}, "their_neighbours": {"N-N": {"shortest_A": 2.79}, "N-Al": {"shortest_A": 1.84, "within_2.3_A": {"for_each_atom": 4.0, "mean_A": 1.86}}}, "the_leads'_atoms_that_it_touches_beyond_that_range": {"Al": {"atoms": 14}}}, "the leads' deeper relaxed planes": {"lower Al": {"Al": {"atoms": 18}}, "upper Al": {"Al": {"atoms": 18}}}}, "notes": ["From the bottom up, the repeat's layers of atoms around the N are 9 Al / 9 Al / 5 N / 9 Al / 9 Al, with 2.3, 1.9, 0.8 and 2.4 Å between their mean heights. The plane there that the fewest bonds between the leads' atoms cross has 29% as many as in the lower crystal, counting a bond as fading from 2.91 to 3.25 Å.", "On parting, 1 Al of the leads moved by over 1 Å (up to 1.3), and the work includes whatever that rebuilding gains."], "structure": {"about": "The relaxed slab. Its first 18 atoms and its next 18 are perfect crystal, which the lower and the upper lead continue.", "cell_A": [[8.4739, 0.0, 0.0], [-4.237, 7.3386, 0.0], [0.0, 0.0, 35.0]], "atoms_A": [["Al", 2.825, 3.262, 8.806], ["Al", 1.412, 5.708, 8.806], ["Al", 4.237, 0.815, 8.806], ["Al", 5.649, 3.262, 8.806], ["Al", 4.237, 5.708, 8.806], ["Al", 7.062, 0.815, 8.806], ["Al", 0.0, 3.262, 8.806], ["Al", -1.412, 5.708, 8.806], ["Al", 1.412, 0.815, 8.806], ["Al", 1.412, 4.077, 6.5], ["Al", 0.0, 6.523, 6.5], ["Al", 2.825, 1.631, 6.5], ["Al", 4.237, 4.077, 6.5], ["Al", 2.825, 6.523, 6.5], ["Al", 5.649, 1.631, 6.5], ["Al", -1.412, 4.077, 6.5], ["Al", -2.825, 6.523, 6.5], ["Al", 0.0, 1.631, 6.5], ["Al", -4.216, 7.329, 25.418], ["Al", -1.391, 2.437, 25.418], ["Al", -2.803, 4.883, 25.418], ["Al", -1.391, 7.329, 25.418], ["Al", 1.434, 2.437, 25.418], ["Al", 0.021, 4.883, 25.418], ["Al", 1.434, 7.329, 25.418], ["Al", 4.258, 2.437, 25.418], ["Al", 2.846, 4.883, 25.418], ["Al", -2.803, 6.514, 27.725], ["Al", 0.021, 1.621, 27.725], ["Al", -1.391, 4.068, 27.725], ["Al", 0.021, 6.514, 27.725], ["Al", 2.846, 1.621, 27.725], ["Al", 1.434, 4.068, 27.725], ["Al", 2.846, 6.514, 27.725], ["Al", 5.671, 1.621, 27.725], ["Al", 4.258, 4.068, 27.725], ["Al", 7.04, 0.813, 15.759], ["Al", 5.643, 3.232, 15.762], ["Al", 4.183, 5.667, 15.741], ["Al", 1.438, 0.849, 15.726], ["Al", 0.049, 3.279, 15.67], ["Al", -1.359, 5.698, 15.726], ["Al", 4.24, 0.813, 15.665], ["Al", 2.803, 3.252, 15.689], ["Al", 1.402, 5.68, 15.682], ["Al", 5.66, 1.634, 13.415], ["Al", 4.243, 4.072, 13.414], ["Al", 2.826, 6.53, 13.415], ["Al", -0.005, 1.621, 13.411], ["Al", -1.426, 4.079, 13.411], ["Al", -2.829, 6.522, 13.452], ["Al", 2.819, 1.632, 13.382], ["Al", 1.414, 4.074, 13.374], ["Al", -0.002, 6.521, 13.381], ["Al", 4.241, 2.451, 11.098], ["Al", 2.831, 4.898, 11.094], ["Al", 5.653, 0.008, 11.094], ["Al", -1.413, 2.448, 11.095], ["Al", -2.826, 4.899, 11.1], ["Al", 0.006, -0.001, 11.1], ["Al", 1.408, 2.447, 11.095], ["Al", -0.004, 4.894, 11.092], ["Al", 2.815, 0.0, 11.096], ["Al", 4.22, 2.426, 18.508], ["Al", 2.769, 4.849, 18.473], ["Al", 1.395, 7.324, 18.516], ["Al", -1.351, 2.468, 18.453], ["Al", -2.805, 4.894, 18.403], ["Al", 0.02, -0.003, 18.403], ["Al", 1.47, 2.573, 18.287], ["Al", 0.14, 4.875, 18.34], ["Al", 2.974, 0.074, 18.333], ["Al", 5.662, 1.622, 20.838], ["Al", 4.243, 4.069, 20.818], ["Al", 2.833, 6.509, 20.819], ["Al", 0.029, 1.639, 20.792], ["Al", -1.379, 4.078, 20.792], ["Al", -2.81, 6.52, 20.79], ["Al", 2.834, 1.62, 20.799], ["Al", 1.42, 4.066, 20.82], ["Al", 0.011, 6.512, 20.803], ["Al", 7.089, 0.805, 23.107], ["Al", 5.676, 3.258, 23.111], ["Al", 4.262, 5.699, 23.108], ["Al", 1.433, 0.802, 23.098], ["Al", 0.021, 3.251, 23.113], ["Al", -1.395, 5.695, 23.098], ["Al", 4.252, 0.799, 23.107], ["Al", 2.842, 3.245, 23.113], ["Al", 1.43, 5.694, 23.112], ["N", 1.453, 0.857, 17.606], ["N", 7.033, 0.811, 17.638], ["N", -1.341, 5.703, 17.605], ["N", 5.643, 3.224, 17.642], ["N", 4.183, 5.664, 17.622]]}, "run_times": ["r²SCAN relaxation of a bulk crystal, in our DFT code (1 atoms): 4 s on 8 vCPUs (AMD EPYC).", "r²SCAN relaxation of the bulk crystals on their common plane lattice, in our DFT code (1 atoms): 4 s on 16 vCPUs (AMD EPYC 9R45).", "search for the stack's forms with the learned potentials PET-MAD-XS and PET-MAD, 4 runs (95 atoms): 1,005 to 1,647 s each on 16 vCPUs (AMD EPYC).", "r²SCAN relaxation of the stack, in our DFT code, 13 runs (91 to 95 atoms): 43 to 388 s each on 16 vCPUs (AMD EPYC, AMD EPYC 9R45, Intel Xeon, Intel Xeon 6975P-C, Intel Xeon Platinum 8259CL).", "r²SCAN single point of a strained bulk crystal, in our DFT code (1 atoms): 9 s on 16 vCPUs (Intel Xeon 6975P-C).", "r²SCAN single point, in our DFT code, 5 runs (45 to 95 atoms): 126 to 697 s each on 16 vCPUs (AMD EPYC, AMD EPYC 9755, Intel Xeon, Intel Xeon 6975P-C).", "search for the weakest cut with the learned potentials PET-MAD-XS and PET-MAD, 2 runs (95 atoms): 212 to 278 s each on 16 vCPUs (AMD EPYC).", "r²SCAN relaxation of one of the parted halves, in our DFT code, 12 runs (36 to 59 atoms): 14 to 61 s each on 16 vCPUs (AMD EPYC, AMD EPYC 9755, AMD EPYC 9R45, Intel Xeon, Intel Xeon 6975P-C).", "PBEsol relaxation of a bulk crystal, in our DFT code (1 atoms): 5 s on 8 vCPUs (AMD EPYC).", "PBEsol single point, in our DFT code, 3 runs (45 to 95 atoms): 71 to 180 s each on 16 vCPUs (Intel Xeon 6975P-C).", "RPBE relaxation of a bulk crystal, in our DFT code (1 atoms): 5 s on 8 vCPUs (AMD EPYC).", "RPBE single point, in our DFT code, 3 runs (45 to 95 atoms): 103 to 257 s each on 16 vCPUs (Intel Xeon 6975P-C).", "r²SCAN transmission in our DFT code, 3 runs (185 atoms): 52 to 57 s each on one H100.", "PBEsol transmission in our DFT code (185 atoms): 54 s on one H100.", "LAK transmission in our DFT code (185 atoms): 59 s on one H100."]}